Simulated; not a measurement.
{"formula": "Pd9PtBi2", "space_group": "P4/mmm", "property": "plasma frequency and Fermi velocity", "method": {"name": "r²SCAN", "program": "The DFT code and BoltzTraP2 26.3.1", "known_error": "In our tests on 28 metals, its plasma frequencies missed the measured ones by 13% in the median and were mostly too high, most of all in the magnets Fe and FeSn, at 1.7 and 2.6 times the measured."}, "notes": ["BoltzTraP2 interpolated the bands from 676 irreducible k-points. The sums over the Fermi surface are at 300 K, without spin–orbit coupling. The plasma frequency is Drude's, unscreened. All electrons are taken to have one mean free path λ, which isn't calculated. Correlations that make electrons heavier are left out."], "values": {"plasma_frequency_eV": 2.52, "rms_fermi_velocity_1e5_m_per_s": 2.65, "resistivity_times_mean_free_path_1e-16_ohm_m2": 23.9, "lowest_plasma_frequency_eV": 2.41, "highest_plasma_frequency_eV": 2.73, "resistivity_times_mean_free_path_along_best_axis_1e-16_ohm_m2": 20.7, "resistivity_times_mean_free_path_along_worst_axis_1e-16_ohm_m2": 26.0}, "structure": {"cell": {"a": 4.043, "c": 12.069}, "sites": [["Pd", "1a", 0, 0, 0], ["Pd", "2e", 0, 0.5, 0.5], ["Pd", "2g", 0, 0, 0.3328], ["Pd", "4i", 0, 0.5, 0.1587], ["Pt", "1c", 0.5, 0.5, 0], ["Bi", "2h", 0.5, 0.5, 0.322]], "relaxed_in": "r²SCAN", "starting_structure": "a calculated one from the Alexandria database"}, "ground_state": {"method": "r²SCAN", "program": "dft", "energy_above_hull_meV_per_atom": 22, "magnetic_order": "none"}, "notes_on_the_results": {"notes": ["The plasma frequency is 2.41 eV in the ab plane and 2.73 along c, with a root mean square of 2.52. On their own k-mesh, these sums have 0.57 states per eV and atom at the Fermi level.", "The resistivity times λ is 26.0 × 10⁻¹⁶ Ω m² in the ab plane and 20.7 along c, with a harmonic mean of 23.9."]}, "run_times": {"this_property": ["r²SCAN single point with band energies (12 atoms, 256 k-points, bands at 50 k-points): 27 s on 4 vCPUs (AMD EPYC).", "r²SCAN single point with band energies, 6 runs (12 atoms, 256 k-points): from 13 s (bands at 270 k-points) to 32 s (bands at 320 k-points) on 16 vCPUs (AMD EPYC), summing to 2.2 min.", "BoltzTraP2, band interpolation and Boltzmann transport, 4 runs (12 atoms, 12 bands): from 4 s (115 irreducible k-points) to 7 s (676 irreducible k-points) on 4 vCPUs (AMD EPYC), summing to 20 s.", "Together these used 39 vCPU-minutes."]}}